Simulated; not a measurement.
{"material": "amorphous Ti₀.₈Zr₀.₂O₂ on GaAs", "family": "amorphous insulators on silicon, germanium and other cubic channels", "design": {"channel": "GaAs", "host": "Ti", "guest": "Zr", "share": 0.2, "nitrogen": 0}, "what": "one periodic stack of amorphous Ti₀.₈Zr₀.₂O₂ and GaAs(001), with two interfaces", "formula": "Ga48Ti36Zr9As40O102", "method": "A stack is periodic, with two abrupt interfaces on GaAs(001), and has no native oxide, interlayer, hydrogen or fixed charge. Both of the channel's faces end in Ga. The insulator has just enough extra anions to take the electrons of the faces' cut bonds. The insulator was melted and quenched between the faces by the learned potential PET-MAD, with every mass set to 25 u, under restraints that keep the channel whole, its back bonds free of anions, the anions apart and the film unpolarised. Then r²SCAN relaxed it for up to about eight steps at one k-point, with the channel's inner planes held, and lined up the two sides by the potentials at their atoms. The insulator's edges are medians over 6 cells of the glass alone, which PET-MAD quenched and r²SCAN relaxed. They are from PBE0 with 1/ε∞ of exact exchange, in one snapshot of PET-MAD's zero-point and 300 K vibrations. The channel's edges are HSE06's at r²SCAN's lattice, with the valence edge raised as spin–orbit coupling raises r²SCAN's. The code is our DFT code, but for the channel's lattice and spin–orbit shift and the glass's ε∞, which are VASP's.", "check_against_measurements": {"summary": "This method failed its check, against internal photoemission from one group on 12 channels and photoemission from seven groups on silicon. Between channels, a change in the insulator's conduction edge over the channel's valence edge was 0.68 eV off (root mean square), where 0.5 was allowed and predicting no change gives 0.70. A change of insulator was 0.69 eV off for electrons, against 0.64, and 0.87 for holes, against 0.92. Without silica, both were about twice as far off as predicting no change. Against internal photoemission, the conduction edges of insulators other than silica lay 0.5 eV too low on silicon, on average, and 0.5 eV too high on germanium. Barriers for holes were 0.7 eV too high on average, and Al₂O₃'s and HfO₂'s on silicon 0.9 to 2.3 eV too high. Nine of the alloy channels weren't compared, SiGe among them. The channel's gap, which the barrier for electrons subtracts, is unchecked, as are the density, the permittivity and the bonds.", "properties": {}}, "caveats": ["The potential feels no long-range field, and it sets where the ions near the interface end up, and so the interface's dipole. Melting eight pairs again in r²SCAN moved their mean barriers by up to 0.7 eV, and the standard errors leave that out.", "A stack has a gap if r²SCAN gives it over 0.3 eV at its one k-point. The others are averaged in, and the mean is unsound if they are the majority.", "By our own rule, a cell is partly crystallised if its cations' strongest Bragg peak is over half a perfect crystal's. Glassy ones have 0.15 to 0.4 of it, and some lie between.", "The hybrid's gaps of these glasses can miss those of real films by about 2 eV either way. Silica's is 9.9 eV against a measured 8.9 (Afanas'ev and Stesmans, 2000)."], "this_stack": {"electron_barrier_ev": 0.791, "hole_barrier_ev": 2.756, "r2scan_gap_at_one_k_point_ev": 1.381}, "mean_of_all_stacks": {"electron_barrier_ev": 0.721, "hole_barrier_ev": 2.827, "percent_with_a_gap": 100.0}, "partly_crystallised": false, "strongest_bragg_peak_of_the_cations": 0.309, "mean_atom_of_the_channel_faces": {"bonds_to_insulator_anions": 2.062, "bonds_to_insulator_cations": 0.188, "bonds_along_the_face": 0.0, "share_with_under_four_bonds": 0.0}, "largest_force_left_ev_angstrom": 0.188, "quench_ps": 14.1, "structure_from_learned_potential": {"lattice_angstrom": [[11.336, 0.0, 0.0], [0.0, 11.336, 0.0], [0.0, 0.0, 31.762]], "sites_fractional": [["Ga", 0.006, 0.9734, 0.4491], ["Ga", 0.2674, 0.2731, 0.443], ["Ga", 0.042, 0.5426, 0.4529], ["Ga", 0.247, 0.7444, 0.4379], ["Ga", 0.4669, 0.9722, 0.4457], ["Ga", 0.7491, 0.2405, 0.4457], ["Ga", 0.495, 0.4889, 0.4424], ["Ga", 0.7732, 0.7871, 0.4494], ["As", 0.1225, 0.3863, 0.4044], ["As", 0.374, 0.1258, 0.4014], ["As", 0.1199, 0.8693, 0.3965], ["As", 0.3797, 0.6214, 0.3985], ["As", 0.6302, 0.371, 0.4009], ["As", 0.8882, 0.1209, 0.4054], ["As", 0.6235, 0.878, 0.404], ["As", 0.8786, 0.6302, 0.4086], ["Ga", 0.9996, 0.2513, 0.3588], ["Ga", 0.2486, 0.0018, 0.3566], ["Ga", 0.9928, 0.7446, 0.3562], ["Ga", 0.2497, 0.4998, 0.3562], ["Ga", 0.5019, 0.2496, 0.3568], ["Ga", 0.7534, 0.0048, 0.3592], ["Ga", 0.5037, 0.7517, 0.3569], ["Ga", 0.7533, 0.5026, 0.3592], ["As", 0.125, 0.125, 0.3123], ["As", 0.375, 0.375, 0.3123], ["As", 0.125, 0.625, 0.3123], ["As", 0.375, 0.875, 0.3123], ["As", 0.625, 0.125, 0.3123], ["As", 0.875, 0.375, 0.3123], ["As", 0.625, 0.625, 0.3123], ["As", 0.875, 0.875, 0.3123], ["Ga", 0.0, 0.0, 0.2677], ["Ga", 0.25, 0.25, 0.2677], ["Ga", 0.0, 0.5, 0.2677], ["Ga", 0.25, 0.75, 0.2677], ["Ga", 0.5, 0.0, 0.2677], ["Ga", 0.75, 0.25, 0.2677], ["Ga", 0.5, 0.5, 0.2677], ["Ga", 0.75, 0.75, 0.2677], ["As", 0.125, 0.375, 0.2231], ["As", 0.375, 0.125, 0.2231], ["As", 0.125, 0.875, 0.2231], ["As", 0.375, 0.625, 0.2231], ["As", 0.625, 0.375, 0.2231], ["As", 0.875, 0.125, 0.2231], ["As", 0.625, 0.875, 0.2231], ["As", 0.875, 0.625, 0.2231], ["Ga", 0.0, 0.25, 0.1785], ["Ga", 0.25, 0.0, 0.1785], ["Ga", 0.0, 0.75, 0.1785], ["Ga", 0.25, 0.5, 0.1785], ["Ga", 0.5, 0.25, 0.1785], ["Ga", 0.75, 0.0, 0.1785], ["Ga", 0.5, 0.75, 0.1785], ["Ga", 0.75, 0.5, 0.1785], ["As", 0.125, 0.125, 0.1338], ["As", 0.375, 0.375, 0.1338], ["As", 0.125, 0.625, 0.1338], ["As", 0.375, 0.875, 0.1338], ["As", 0.625, 0.125, 0.1338], ["As", 0.875, 0.375, 0.1338], ["As", 0.625, 0.625, 0.1338], ["As", 0.875, 0.875, 0.1338], ["Ga", 0.0013, 0.0017, 0.0876], ["Ga", 0.2479, 0.2488, 0.0887], ["Ga", 0.0005, 0.5024, 0.0886], ["Ga", 0.2477, 0.7512, 0.0896], ["Ga", 0.5027, 0.9989, 0.0882], ["Ga", 0.7494, 0.2501, 0.0889], ["Ga", 0.503, 0.5004, 0.0901], ["Ga", 0.7474, 0.7518, 0.0878], ["As", 0.1271, 0.3784, 0.0448], ["As", 0.368, 0.1173, 0.0435], ["As", 0.1271, 0.8741, 0.0408], ["As", 0.3824, 0.6315, 0.049], ["As", 0.6305, 0.3821, 0.0438], ["As", 0.8722, 0.1248, 0.0445], ["As", 0.6362, 0.8858, 0.0431], ["As", 0.8745, 0.6262, 0.0421], ["Ga", 0.9905, 0.2581, 0.0035], ["Ga", 0.2827, 0.9603, 0.996], ["Ga", 0.9706, 0.7791, 0.9992], ["Ga", 0.2601, 0.5087, 0.0067], ["Ga", 0.5148, 0.2344, 0.0083], ["Ga", 0.7588, 0.0107, 0.9919], ["Ga", 0.5062, 0.757, 0.0052], ["Ga", 0.775, 0.4822, 0.9962], ["Ti", 0.7962, 0.2421, 0.7091], ["O", 0.9609, 0.4179, 0.7743], ["O", 0.8874, 0.363, 0.9767], ["Zr", 0.9952, 0.9662, 0.8042], ["Zr", 0.572, 0.0803, 0.6336], ["Ti", 0.274, 0.9441, 0.51], ["O", 0.3537, 0.4329, 0.9694], ["Ti", 0.3421, 0.1451, 0.7179], ["Ti", 0.3346, 0.9979, 0.8086], ["O", 0.153, 0.6527, 0.4739], ["O", 0.9283, 0.2541, 0.9016], ["Ti", 0.6531, 0.4334, 0.7565], ["O", 0.9508, 0.2652, 0.7026], ["O", 0.6347, 0.9744, 0.7734], ["Zr", 0.0726, 0.3064, 0.7448], ["O", 0.3457, 0.5931, 0.7295], ["Zr", 0.3793, 0.5571, 0.5997], ["O", 0.2506, 0.9901, 0.9383], ["Ti", 0.1517, 0.1186, 0.9244], ["O", 0.6087, 0.6634, 0.9745], ["Zr", 0.1722, 0.6618, 0.7382], ["O", 0.0234, 0.25, 0.5304], ["Ti", 0.5473, 0.9502, 0.7272], ["Ti", 0.9501, 0.0398, 0.6144], ["O", 0.26, 0.1352, 0.6708], ["Ti", 0.0922, 0.1083, 0.5404], ["Ti", 0.8443, 0.1235, 0.8901], ["O", 0.8297, 0.921, 0.6053], ["O", 0.8642, 0.3811, 0.5806], ["O", 0.3935, 0.0063, 0.755], ["O", 0.7456, 0.0602, 0.9318], ["Ti", 0.0824, 0.7138, 0.831], ["O", 0.8554, 0.791, 0.6764], ["O", 0.806, 0.4298, 0.8582], ["O", 0.1832, 0.6108, 0.9715], ["Ti", 0.683, 0.5115, 0.6676], ["O", 0.5657, 0.57, 0.484], ["O", 0.1775, 0.994, 0.804], ["Ti", 0.3615, 0.3241, 0.5203], ["Ti", 0.2427, 0.4573, 0.8282], ["O", 0.0066, 0.7401, 0.941], ["O", 0.9468, 0.0089, 0.9053], ["O", 0.2905, 0.9192, 0.6261], ["O", 0.4782, 0.3202, 0.8745], ["O", 0.6386, 0.1473, 0.4711], ["O", 0.5791, 0.916, 0.615], ["Ti", 0.8298, 0.5514, 0.5894], ["O", 0.951, 0.0124, 0.6728], ["O", 0.0172, 0.5055, 0.5101], ["Ti", 0.1101, 0.618, 0.9233], ["O", 0.2562, 0.0555, 0.5529], ["O", 0.9551, 0.6187, 0.8303], ["O", 0.877, 0.9, 0.4724], ["O", 0.7641, 0.5282, 0.5355], ["Zr", 0.4158, 0.9, 0.9093], ["O", 0.3354, 0.1552, 0.827], ["O", 0.2415, 0.2325, 0.4986], ["Ti", 0.7107, 0.1125, 0.7886], ["O", 0.699, 0.2111, 0.6612], ["Ti", 0.4691, 0.666, 0.6969], ["O", 0.6943, 0.9938, 0.5338], ["O", 0.9879, 0.8447, 0.853], ["Zr", 0.1039, 0.6705, 0.5418], ["O", 0.4884, 0.244, 0.5308], ["O", 0.1253, 0.0121, 0.4888], ["O", 0.4965, 0.7979, 0.7251], ["O", 0.5523, 0.5078, 0.7167], ["O", 0.217, 0.1899, 0.7536], ["O", 0.0718, 0.7899, 0.6335], ["Ti", 0.3519, 0.4315, 0.7097], ["O", 0.7139, 0.7607, 0.5028], ["O", 0.4001, 0.8556, 0.9756], ["O", 0.2274, 0.782, 0.6989], ["O", 0.0157, 0.4902, 0.9115], ["O", 0.3348, 0.8716, 0.4584], ["O", 0.0417, 0.6213, 0.6988], ["Ti", 0.6394, 0.6275, 0.5287], ["O", 0.2762, 0.4577, 0.8842], ["O", 0.9801, 0.6014, 0.5946], ["O", 0.6499, 0.1795, 0.5812], ["O", 0.3884, 0.6953, 0.6485], ["O", 0.9632, 0.0147, 0.5504], ["O", 0.5322, 0.7728, 0.9061], ["Ti", 0.6473, 0.6666, 0.9197], ["O", 0.7679, 0.516, 0.9391], ["O", 0.1921, 0.4212, 0.7204], ["O", 0.1024, 0.7878, 0.7804], ["O", 0.8246, 0.5771, 0.6498], ["Ti", 0.9063, 0.8486, 0.9126], ["O", 0.2565, 0.2375, 0.9246], ["O", 0.4928, 0.2655, 0.9511], ["O", 0.8202, 0.0744, 0.8317], ["O", 0.1399, 0.3367, 0.816], ["Zr", 0.8264, 0.8772, 0.5407], ["O", 0.3636, 0.3985, 0.7988], ["O", 0.751, 0.4103, 0.7062], ["O", 0.7756, 0.767, 0.9029], ["O", 0.7945, 0.0933, 0.7341], ["Ti", 0.8841, 0.4062, 0.9165], ["O", 0.683, 0.935, 0.6885], ["Ti", 0.873, 0.4988, 0.8096], ["Ti", 0.8481, 0.9426, 0.7065], ["Ti", 0.9672, 0.6843, 0.6547], ["Ti", 0.924, 0.3733, 0.525], ["O", 0.1842, 0.5896, 0.8019], ["Ti", 0.5834, 0.1039, 0.521], ["Ti", 0.6005, 0.1548, 0.9292], ["O", 0.9069, 0.9033, 0.7578], ["O", 0.2287, 0.6538, 0.5937], ["Zr", 0.7028, 0.8083, 0.6346], ["O", 0.3812, 0.3888, 0.4652], ["Ti", 0.3604, 0.3547, 0.9218], ["O", 0.3692, 0.8937, 0.8485], ["O", 0.0176, 0.1476, 0.788], ["O", 0.0695, 0.1533, 0.9702], ["O", 0.5877, 0.397, 0.8108], ["O", 0.1045, 0.1047, 0.6028], ["Ti", 0.2352, 0.7783, 0.6412], ["O", 0.5075, 0.0436, 0.9058], ["O", 0.3808, 0.4595, 0.6553], ["Ti", 0.6375, 0.4008, 0.8668], ["O", 0.1137, 0.1241, 0.868], ["O", 0.745, 0.545, 0.7779], ["O", 0.4939, 0.0734, 0.6921], ["O", 0.7226, 0.2746, 0.7633], ["O", 0.5723, 0.1656, 0.8114], ["O", 0.3235, 0.4325, 0.5602], ["O", 0.4215, 0.1285, 0.6095], ["O", 0.6147, 0.6661, 0.6646], ["O", 0.419, 0.2874, 0.7237], ["O", 0.225, 0.8132, 0.5319], ["O", 0.4541, 0.0074, 0.5031], ["O", 0.8304, 0.3283, 0.4842], ["O", 0.1738, 0.6967, 0.8793], ["O", 0.8758, 0.1739, 0.6128], ["O", 0.8669, 0.887, 0.9733], ["Ti", 0.1579, 0.1736, 0.8168], ["Ti", 0.7491, 0.2735, 0.6076], ["O", 0.5193, 0.6149, 0.5688], ["Ti", 0.4566, 0.2751, 0.8206], ["O", 0.9751, 0.77, 0.5356], ["O", 0.5912, 0.5372, 0.8872], ["O", 0.671, 0.4298, 0.6202], ["Ti", 0.272, 0.0722, 0.6157], ["O", 0.7497, 0.7114, 0.5823], ["O", 0.6224, 0.1199, 0.9883], ["O", 0.6944, 0.2573, 0.8959]]}, "structure_after_r2scan": {"lattice_angstrom": [[11.336, 0.0, 0.0], [0.0, 11.336, 0.0], [0.0, 0.0, 31.762]], "sites_fractional": [["Ga", 0.9985, 0.971, 0.4499], ["Ga", 0.265, 0.2691, 0.4414], ["Ga", 0.0371, 0.5381, 0.4527], ["Ga", 0.242, 0.7416, 0.4388], ["Ga", 0.4602, 0.9699, 0.4466], ["Ga", 0.745, 0.2365, 0.4455], ["Ga", 0.4904, 0.4858, 0.4411], ["Ga", 0.7678, 0.7849, 0.4493], ["As", 0.12, 0.3846, 0.4041], ["As", 0.3728, 0.1228, 0.4009], ["As", 0.1166, 0.8687, 0.3974], ["As", 0.3764, 0.6216, 0.3987], ["As", 0.6289, 0.3695, 0.4009], ["As", 0.8852, 0.1192, 0.4054], ["As", 0.6189, 0.8775, 0.4044], ["As", 0.8759, 0.6292, 0.4087], ["Ga", 0.9983, 0.2498, 0.3587], ["Ga", 0.2466, 0.9993, 0.3566], ["Ga", 0.9914, 0.7432, 0.3564], ["Ga", 0.2481, 0.4987, 0.3563], ["Ga", 0.5008, 0.248, 0.3567], ["Ga", 0.7508, 0.0025, 0.3592], ["Ga", 0.5023, 0.7508, 0.3569], ["Ga", 0.7527, 0.5017, 0.3592], ["As", 0.125, 0.125, 0.3123], ["As", 0.375, 0.375, 0.3123], ["As", 0.125, 0.625, 0.3123], ["As", 0.375, 0.875, 0.3123], ["As", 0.625, 0.125, 0.3123], ["As", 0.875, 0.375, 0.3123], ["As", 0.625, 0.625, 0.3123], ["As", 0.875, 0.875, 0.3123], ["Ga", 0.0, 0.0, 0.2677], ["Ga", 0.25, 0.25, 0.2677], ["Ga", 0.0, 0.5, 0.2677], ["Ga", 0.25, 0.75, 0.2677], ["Ga", 0.5, 0.0, 0.2677], ["Ga", 0.75, 0.25, 0.2677], ["Ga", 0.5, 0.5, 0.2677], ["Ga", 0.75, 0.75, 0.2677], ["As", 0.125, 0.375, 0.2231], ["As", 0.375, 0.125, 0.2231], ["As", 0.125, 0.875, 0.2231], ["As", 0.375, 0.625, 0.2231], ["As", 0.625, 0.375, 0.2231], ["As", 0.875, 0.125, 0.2231], ["As", 0.625, 0.875, 0.2231], ["As", 0.875, 0.625, 0.2231], ["Ga", 0.0, 0.25, 0.1785], ["Ga", 0.25, 0.0, 0.1785], ["Ga", 0.0, 0.75, 0.1785], ["Ga", 0.25, 0.5, 0.1785], ["Ga", 0.5, 0.25, 0.1785], ["Ga", 0.75, 0.0, 0.1785], ["Ga", 0.5, 0.75, 0.1785], ["Ga", 0.75, 0.5, 0.1785], ["As", 0.125, 0.125, 0.1338], ["As", 0.375, 0.375, 0.1338], ["As", 0.125, 0.625, 0.1338], ["As", 0.375, 0.875, 0.1338], ["As", 0.625, 0.125, 0.1338], ["As", 0.875, 0.375, 0.1338], ["As", 0.625, 0.625, 0.1338], ["As", 0.875, 0.875, 0.1338], ["Ga", 0.0026, 0.0002, 0.0878], ["Ga", 0.2471, 0.249, 0.0886], ["Ga", 0.0008, 0.5022, 0.0881], ["Ga", 0.2464, 0.7514, 0.0896], ["Ga", 0.5029, 0.9988, 0.0881], ["Ga", 0.7501, 0.2494, 0.0892], ["Ga", 0.5034, 0.499, 0.0903], ["Ga", 0.7495, 0.7493, 0.0881], ["As", 0.1262, 0.3773, 0.0437], ["As", 0.3664, 0.1161, 0.0432], ["As", 0.1243, 0.8721, 0.0397], ["As", 0.3807, 0.6294, 0.0495], ["As", 0.6314, 0.38, 0.0436], ["As", 0.873, 0.1234, 0.0445], ["As", 0.637, 0.8818, 0.0435], ["As", 0.8759, 0.6274, 0.0407], ["Ga", 0.9906, 0.2553, 0.0023], ["Ga", 0.2852, 0.9553, 0.9968], ["Ga", 0.9681, 0.781, 0.9958], ["Ga", 0.2601, 0.5085, 0.0059], ["Ga", 0.5142, 0.2332, 0.0087], ["Ga", 0.7595, 0.0076, 0.9928], ["Ga", 0.5061, 0.7514, 0.0062], ["Ga", 0.7747, 0.481, 0.9966], ["Ti", 0.7859, 0.2317, 0.7074], ["O", 0.9632, 0.3988, 0.7782], ["O", 0.8884, 0.363, 0.976], ["Zr", 0.9648, 0.9795, 0.8195], ["Zr", 0.5558, 0.078, 0.6357], ["Ti", 0.265, 0.9404, 0.5112], ["O", 0.3586, 0.4211, 0.9735], ["Ti", 0.332, 0.1248, 0.7216], ["Ti", 0.3073, 0.9796, 0.8098], ["O", 0.1477, 0.6478, 0.474], ["O", 0.9183, 0.2547, 0.9001], ["Ti", 0.6493, 0.4232, 0.7557], ["O", 0.9434, 0.2473, 0.7034], ["O", 0.6225, 0.9583, 0.7761], ["Zr", 0.0632, 0.2866, 0.7453], ["O", 0.343, 0.5682, 0.7294], ["Zr", 0.3739, 0.5434, 0.5985], ["O", 0.2533, 0.986, 0.9392], ["Ti", 0.1621, 0.1186, 0.925], ["O", 0.6056, 0.6545, 0.9753], ["Zr", 0.1651, 0.6234, 0.7361], ["O", 0.021, 0.2426, 0.5335], ["Ti", 0.537, 0.9294, 0.7303], ["Ti", 0.9371, 0.0303, 0.6189], ["O", 0.2459, 0.1135, 0.6757], ["Ti", 0.0805, 0.0973, 0.544], ["Ti", 0.8202, 0.1389, 0.8874], ["O", 0.8241, 0.9088, 0.6077], ["O", 0.8495, 0.3732, 0.5797], ["O", 0.3757, 0.9855, 0.7573], ["O", 0.7541, 0.0786, 0.9367], ["Ti", 0.08, 0.7004, 0.8266], ["O", 0.8536, 0.7776, 0.68], ["O", 0.7945, 0.4242, 0.86], ["O", 0.1926, 0.6101, 0.9683], ["Ti", 0.6749, 0.5008, 0.6672], ["O", 0.5598, 0.5674, 0.4829], ["O", 0.1498, 0.9787, 0.8083], ["Ti", 0.358, 0.3177, 0.5185], ["Ti", 0.243, 0.4487, 0.8327], ["O", 0.0064, 0.7384, 0.9389], ["O", 0.8904, 0.9862, 0.8838], ["O", 0.283, 0.906, 0.6276], ["O", 0.4714, 0.303, 0.873], ["O", 0.6374, 0.1419, 0.4718], ["O", 0.577, 0.9128, 0.6204], ["Ti", 0.8228, 0.5501, 0.5872], ["O", 0.9372, 0.9977, 0.6768], ["O", 0.0118, 0.498, 0.5097], ["Ti", 0.1112, 0.6184, 0.9216], ["O", 0.2449, 0.0473, 0.5557], ["O", 0.9489, 0.6072, 0.8276], ["O", 0.8699, 0.8972, 0.4731], ["O", 0.7576, 0.5255, 0.534], ["Zr", 0.4105, 0.8852, 0.9097], ["O", 0.3212, 0.1353, 0.8308], ["O", 0.2421, 0.2239, 0.4967], ["Ti", 0.6927, 0.1053, 0.7843], ["O", 0.6806, 0.2062, 0.6617], ["Ti", 0.4601, 0.6503, 0.6968], ["O", 0.6868, 0.9854, 0.5353], ["O", 0.9895, 0.8215, 0.8538], ["Zr", 0.0971, 0.664, 0.5415], ["O", 0.4862, 0.2404, 0.5306], ["O", 0.1151, 0.0068, 0.4912], ["O", 0.4824, 0.778, 0.7277], ["O", 0.5477, 0.492, 0.7152], ["O", 0.2091, 0.1787, 0.7595], ["O", 0.0653, 0.7762, 0.6329], ["Ti", 0.3423, 0.4112, 0.7079], ["O", 0.7072, 0.7564, 0.5025], ["O", 0.4, 0.8484, 0.9761], ["O", 0.2214, 0.7478, 0.697], ["O", 0.0163, 0.4895, 0.9099], ["O", 0.3288, 0.8692, 0.4599], ["O", 0.0303, 0.5954, 0.6958], ["Ti", 0.6317, 0.6238, 0.5279], ["O", 0.2924, 0.4639, 0.8875], ["O", 0.9742, 0.5925, 0.5927], ["O", 0.6399, 0.1694, 0.582], ["O", 0.3852, 0.6794, 0.6472], ["O", 0.95, 0.0091, 0.5535], ["O", 0.5233, 0.7556, 0.9058], ["Ti", 0.6376, 0.6493, 0.9203], ["O", 0.7651, 0.5129, 0.9393], ["O", 0.1814, 0.4088, 0.721], ["O", 0.1061, 0.7539, 0.7746], ["O", 0.8142, 0.5701, 0.6469], ["Ti", 0.8928, 0.8347, 0.9076], ["O", 0.2628, 0.2394, 0.922], ["O", 0.5044, 0.2674, 0.9507], ["O", 0.7997, 0.0979, 0.827], ["O", 0.1402, 0.3258, 0.8323], ["Zr", 0.8182, 0.8695, 0.5417], ["O", 0.3514, 0.3836, 0.7986], ["O", 0.7509, 0.4032, 0.7049], ["O", 0.7678, 0.7454, 0.9014], ["O", 0.7739, 0.0823, 0.7315], ["Ti", 0.8832, 0.4097, 0.9167], ["O", 0.6781, 0.9046, 0.6958], ["Ti", 0.8687, 0.4839, 0.8106], ["Ti", 0.8422, 0.9247, 0.7134], ["Ti", 0.96, 0.6712, 0.6545], ["Ti", 0.9209, 0.3654, 0.5258], ["O", 0.1761, 0.5629, 0.8012], ["Ti", 0.579, 0.0989, 0.5213], ["Ti", 0.5951, 0.1411, 0.9316], ["O", 0.8975, 0.9116, 0.7679], ["O", 0.2235, 0.642, 0.5931], ["Zr", 0.6993, 0.7999, 0.6381], ["O", 0.3783, 0.3837, 0.4636], ["Ti", 0.3688, 0.3569, 0.9229], ["O", 0.3531, 0.8816, 0.85], ["O", 0.0093, 0.1545, 0.7939], ["O", 0.065, 0.151, 0.9667], ["O", 0.5789, 0.3893, 0.8098], ["O", 0.0924, 0.0914, 0.6068], ["Ti", 0.2285, 0.7606, 0.6405], ["O", 0.5091, 0.0259, 0.908], ["O", 0.3687, 0.441, 0.6537], ["Ti", 0.6251, 0.3879, 0.865], ["O", 0.0965, 0.1008, 0.8728], ["O", 0.7451, 0.5312, 0.7772], ["O", 0.4871, 0.055, 0.6955], ["O", 0.7137, 0.2669, 0.7608], ["O", 0.5475, 0.1589, 0.8012], ["O", 0.3139, 0.425, 0.558], ["O", 0.405, 0.1236, 0.6124], ["O", 0.6079, 0.6557, 0.6657], ["O", 0.4072, 0.2685, 0.7231], ["O", 0.2166, 0.8087, 0.5325], ["O", 0.4482, 0.0057, 0.5039], ["O", 0.8303, 0.3202, 0.4845], ["O", 0.1754, 0.6814, 0.8752], ["O", 0.8635, 0.1663, 0.6178], ["O", 0.8656, 0.8883, 0.9682], ["Ti", 0.1484, 0.1694, 0.823], ["Ti", 0.738, 0.2664, 0.6075], ["O", 0.5132, 0.6052, 0.5685], ["Ti", 0.4383, 0.2584, 0.8198], ["O", 0.9675, 0.763, 0.5353], ["O", 0.5755, 0.5161, 0.8912], ["O", 0.6534, 0.4172, 0.6209], ["Ti", 0.2582, 0.0583, 0.6187], ["O", 0.7418, 0.7069, 0.5825], ["O", 0.6092, 0.1046, 0.9898], ["O", 0.6796, 0.2351, 0.8894]]}, "definitions": "The barrier for holes is the channel's valence edge less the insulator's, and that for electrons is the insulator's conduction edge less the channel's. By our own rule, the glass's valence edge passes over one filled level for every 20 anions, which in oxides usually puts it 0.2 to 0.7 eV under the highest, and with nitrogen can put it further. Its conduction edge passes over up to as many empty levels that are spread over fewer than ten atoms.", "run_times": ["r²SCAN and HSE06 on the channel's crystal in our DFT code (8 atoms): 46 s on 16 vCPUs (Intel Xeon).", "melt, quench and vibrations of the glass with PET-MAD, 6 runs (105 atoms): 916 to 2,461 s each on 4 vCPUs (AMD EPYC, Intel Xeon).", "r²SCAN relaxation of the glass in our DFT code, 6 runs (105 atoms): 199 to 940 s each on 16 vCPUs (AMD EPYC, Intel Xeon).", "levels of the glass in our DFT code, once with HSE06 and twice with dielectric-dependent PBE0, 6 runs (105 atoms): 274 to 733 s each on 16 vCPUs (AMD EPYC, Intel Xeon).", "melt and quench of the insulator on the channel with PET-MAD, 10 runs (235 atoms): 598 to 2,184 s each on 16 vCPUs (AMD EPYC, Intel Xeon).", "r²SCAN relaxation of the stack in our DFT code, 10 runs (235 atoms): 234 to 492 s each on 16 vCPUs (AMD EPYC, Intel Xeon)."]}